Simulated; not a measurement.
{"formula": "EuMo6S8", "space_group": "P-1", "property": "a calculation that gave no result", "of": {"calculation": "the spins' linear response", "settings": {"transition": "Curie", "functional": "r2SCAN+U"}}, "method": {"name": "the spins' linear response, for the crystal as relaxed in r²SCAN", "program": "dft"}, "notes": ["The remaining notes are on the crystal's structure and ground state.", "The crystal's structure is within 0.1 Å of space group R-3.", "r²SCAN puts Eu's filled 4f levels too high, which narrows the gap of a compound of divalent Eu or closes it, and its volume can be 5% too small.", "r²SCAN can choose the wrong magnetic order in a metal."], "caution": "The crystal's structure or ground state is in some doubt; see the notes after the results.", "structure": {"cell": {"a": 6.532, "b": 6.577, "c": 6.586, "alpha": 89.37, "beta": 89.4, "gamma": 88.88}, "sites": [["Eu", "1a", 0, 0, 0], ["Mo", "2i", 0.233, 0.561, 0.42], ["Mo", "2i", 0.4189, 0.23, 0.5615], ["Mo", "2i", 0.4376, 0.5815, 0.7697], ["S", "2i", 0.1262, 0.3791, 0.7446], ["S", "2i", 0.2463, 0.2412, 0.2441], ["S", "2i", 0.2561, 0.8751, 0.6224], ["S", "2i", 0.3788, 0.7423, 0.1262]], "relaxed_in": "r²SCAN", "starting_structure": "a measured one from the Crystallography Open Database"}, "ground_state": {"method": "r²SCAN", "program": "dft", "energy_above_hull_meV_per_atom": 0, "magnetic_order": "ferromagnetic", "kind_of_order_is_decided_in_this_method": false}, "notes_on_the_results": {"notes": ["The calculation in r²SCAN+U (U = 5.4 eV on Eu) gave no ordering temperature. The response couldn't be completed, as happens where a moment dies on the finer mesh or the state is unstable, so there are no values.", "The remaining notes are on the crystal's structure and ground state.", "The magnetic order is undecided, since the lowest states are too close to rank with confidence.", "The ground state's Fermi level lies about 0.4 eV below a gap of about 1.1 eV, with 2 holes between them for every 15 atoms."]}, "run_times": {"this_calculation": ["r²SCAN+U single point (15 atoms, 48 k-points, spin-polarised, light settings): 12 s on 16 vCPUs (AMD EPYC).", "r²SCAN+U single point with exchange couplings, stopped by an error (15 atoms, 384 k-points, spin-polarised): 18 min on 32 vCPUs (AMD EPYC).", "Together these used 9.5 vCPU-hours."]}}